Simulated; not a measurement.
{"formula": "VCr3Pt12", "space_group": "P4/mmm", "property": "relaxed structure and formation energy", "method": {"name": "r²SCAN", "program": "our DFT code", "known_error": "On magnetic metals in our tests, it missed measured formation enthalpies by 0.08 eV per atom and volumes by 2% on average. Its competing phases and elements may have used any of our builds. Put on one zero, their energies agreed within 0.13 meV per atom in nine of ten, but about one magnetic run in fifty ended in another state."}, "notes": ["A learned potential took the relaxation's first steps, and DFT finished it. No distortion of lower symmetry was looked for, except any that an order of spins or orbitals brings, so the crystal may be unstable against one.", "The values with spin–orbit coupling rest on a further run, with no atom moved and the spins started along c. All the others leave it out. In our tests on six compounds, our DFT code and VASP differed by 0.01 eV per atom on average in the coupling's effect on the formation energy.", "The hull is built from a list of measured and predicted phases of these elements, in the same method. Most of those were relaxed by a learned potential and then loosely by DFT, which in a few left the potential's cell as it was.", "In our tests the cohesive energies of 22 transition metals missed by 0.4 eV per atom on average, and a compound carries its elements' errors in proportion.", "The states at the Fermi level are averaged over about 0.1 eV.", "A label such as Cr1 counts that element's sites, in the structure's order.", "The formation energy is relative to bcc V, antiferromagnetic bcc Cr and fcc Pt.", "Our list of phases has no other structure of this formula, so none was compared.", "r²SCAN puts the magnetic metals Cr, Fe and Co too low in energy beside many of their compounds, so one that has been made can seem unstable, most of all where that element is among its competing phases. In our tests, the formation energies of CoSb, Co₂P, Zr₂Co, HfCo₂, FeGe, FeSi and Cr₃Si lay about 0.1 to 0.2 eV per atom above measured ones, but those of Pt's alloys with Cr or Fe (CrPt₃, FePt, FePt₃ and Fe₃Pt) lay about as far below.", "r²SCAN can give a metal moments that are too large, or that the real one lacks, and can choose the wrong order."], "structure": {"cell": {"a": 3.894, "c": 15.601}, "sites": [["V", "1a", 0, 0, 0], ["Cr", "1b", 0, 0, 0.5], ["Cr", "2g", 0, 0, 0.2513], ["Pt", "1c", 0.5, 0.5, 0], ["Pt", "1d", 0.5, 0.5, 0.5], ["Pt", "2h", 0.5, 0.5, 0.2491], ["Pt", "4i", 0, 0.5, 0.123], ["Pt", "4i", 0, 0.5, 0.3753]], "relaxed_in": "r²SCAN", "before_relaxation": {"source": "a calculated one from the Alexandria database", "space_group": "P4/mmm", "cell": {"a": 3.915, "c": 15.707}, "sites": [["V", "1a", 0, 0, 0], ["Cr", "1b", 0, 0, 0.5], ["Cr", "2g", 0, 0, 0.2517], ["Pt", "1c", 0.5, 0.5, 0], ["Pt", "1d", 0.5, 0.5, 0.5], ["Pt", "2h", 0.5, 0.5, 0.2491], ["Pt", "4i", 0, 0.5, 0.123], ["Pt", "4i", 0, 0.5, 0.3752]]}}, "values": {"formation_energy_eV_per_atom": -0.39, "energy_above_hull_meV_per_atom": 0, "cohesive_energy_eV_per_atom": 5.6, "band_gap_eV": 0.0, "states_at_fermi_level_per_eV_per_atom": 1.18, "unenhanced_sommerfeld_coefficient_mJ_per_K2_per_mol_of_atoms": 2.79, "density_g_per_cm3": 17.89, "volume_Å3_per_atom": 14.78, "magnetic_order": "ferromagnetic", "kind_of_order_is_decided_in_this_method": true, "net_moment_μB_per_formula_unit": 10.18, "formation_energy_with_spin_orbit_eV_per_atom": -0.376, "band_gap_with_spin_orbit_eV": 0.0, "states_at_fermi_level_with_spin_orbit_per_eV_per_atom": 1.18, "dimensions_of_bonding": 3, "is_polar": false, "nearest_neighbours_Å": {"Pt–Pt": 2.73, "V–Pt": 2.73, "Cr–Pt": 2.74}, "neighbours": {"V": "12 Pt (8 at 2.73 and 4 at 2.75 Å) [cuboctahedron]", "Cr1 and Cr2": "12 Pt at 2.74 to 2.79 Å [cuboctahedron]", "Pt1": "8 Pt at 2.73 Å and 4 V at 2.75 Å [cuboctahedron]", "Pt2, Pt3 and Pt5": "8 Pt at 2.75 to 2.77 Å and 4 Cr at 2.74 to 2.75 Å [cuboctahedron]", "Pt4": "2 V at 2.73 Å, 8 Pt (2 at 2.73, 4 at 2.75 and 2 at 2.77 Å) and 2 Cr at 2.79 Å [cuboctahedron]"}, "shortest_distances_of_other_pairs_Å": {"Cr–Cr": 3.88, "V–V": 3.89, "V–Cr": 3.92}, "lowest_mixture_of_other_formulas": [{"formula": "CrPt3", "space_group": "Pm-3m", "share_of_atoms": 0.5, "formation_energy_eV_per_atom": -0.334, "structure_is_from": "the Materials Project"}, {"formula": "VCrPt6", "space_group": "P4/mmm", "share_of_atoms": 0.5, "formation_energy_eV_per_atom": -0.446, "structure_is_from": "Alexandria"}], "energy_above_that_mixture_meV_per_atom": 0}, "notes_on_the_results": {"notes": ["The relaxed crystal is itself among the listed phases, one from Alexandria."]}, "run_times": {"relaxation_and_ground_state": ["The learned potential PET-OMat, first guess at the structure, which DFT may not use (16 atoms): 9 s on 4 vCPUs (Intel Xeon).", "Our DFT code, r²SCAN single point, 7 runs (16 atoms, spin-polarised): from 17 s (32 k-points) to 39 s (196 k-points, light settings) on 4 vCPUs (AMD EPYC), summing to 3.3 min.", "Our DFT code, r²SCAN single point, 10 runs (spin-polarised): from 14 s (32 atoms, 100 k-points, light settings) to 2.2 min (16 atoms, 864 k-points) on 16 vCPUs, summing to 7.5 min.", "Our DFT code, r²SCAN relaxation, 2 runs (16 atoms, 196 k-points, spin-polarised, 4 steps): 24 s each on 16 vCPUs (AMD EPYC).", "Our DFT code, r²SCAN single point (32 atoms, 128 k-points, spin-polarised, light settings): 3.2 min on 16 vCPUs (Intel Xeon).", "Our DFT code, r²SCAN single point with band energies (16 atoms, 864 k-points, bands at 111 k-points, spin-polarised): 53 s on 16 vCPUs (AMD EPYC).", "Our DFT code, r²SCAN single point with density of states (16 atoms, 98 k-points, 784-point k-mesh for the density of states, spin-polarised): 22 s on 16 vCPUs (AMD EPYC).", "Our DFT code, r²SCAN+SOC single point with density of states (16 atoms, 98 k-points, 784-point k-mesh for the density of states): 61 s on 16 vCPUs (AMD EPYC).", "Together these used 3.9 vCPU-hours."]}}